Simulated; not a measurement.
{"step": "Cu(Cp)* → Cu(cyclo[CCHCHCHCH])* + H*", "abbreviations": {"Cp": "cyclopentadienyl, C5H5"}, "face": "η₂-CuAl(001)", "about": "Part of a network of reactions for the thermal atomic layer deposition of CuAl on itself. The slab was cut from the crystal at rev-vdW-DF2's lattice (a = 12.064, b = 4.085, c = 6.914 Å), and is 11.3 Å thick, with its lowest 70% of atoms held and Al and Cu outermost. That cell is monoclinic, with β = 124.9°. In rev-vdW-DF2 it had the lowest surface energy of 43 endings of 6 low-index faces that aren't polar, each in its smallest cell, at chemical potentials midway between those of the film's equilibria with its two neighbouring solids. In rev-vdW-DF2's tests of this slab with Cl, CO and an adatom, a finer k-mesh than the energies' moved an energy of adsorption by up to 0.02 eV (1.6%), a wider cell (where the site was the same) by 0.01 eV (1.1%), and more held layers by 0.05 eV (3.6%), where the percentages are of those energies' mean size. The film is taken to be this form of the crystal, though it may grow in another, or be amorphous.", "method": "Plane-wave PAW DFT in our DFT code. rev-vdW-DF2 made the structures and vibrations, from starts that learned potentials proposed, and r²SCAN+rVV10, optB88-vdW and RPBE are single points on those structures. optB88-vdW is close kin to rev-vdW-DF2, so their agreement shows little, and RPBE has no dispersion, so it binds large fragments too weakly. A star marks what is adsorbed. Each fragment is alone in its cell on a clean face, where a film that grows is crowded and rough. Energies are electronic, with no zero-point energy unless they say so. The slab is Al60Cu55, with its lowest 80 atoms held, in a cell of 1.23 nm² by 30 Å, with a dipole correction. Its k-mesh is 2×2 shifted for structures and 3×3 shifted for energies, which are extrapolated from a Gaussian smearing of 0.2 eV. Each energy had a search for lower electronic states. rev-vdW-DF2's also tested for a magnet, and the other methods have spin only where it found one. Wavenumbers are with the slab held still, so by the reduced mass the stretch of a bond to one of its atoms is too low, by up to about half where that atom is much the lighter. Reactants and products are each at their lowest found, and apart, from runs that aren't among those timed here. Atoms count as bonded within 1.22 times the sum of their covalent radii plus 0.1 Å, and hollows of different stacking aren't told apart.", "search": "The learned potential PET-MAD began 18 scans and 40 guesses with the bonds half made, and refined the lowest, which it also tried at 24 other places. Another learned potential climbed from 32 copies of the lowest tops. DFT tried 4 of the lowest paths, and a lower one may exist. Moves between sites and conformers are taken to be faster than the step. One calculator jumped between all these structures, which is the likely cause of any warning on its trajectory's energy.", "known_errors": ["Against 15 barriers of small molecules on Ru, Rh, Ir and NiAl, derived from measurements (three are those of functionals that match molecular beams, one of them RPBE), the mean absolute error was 0.41 eV (46% of the mean size) in rev-vdW-DF2, 0.50 (55%) in r²SCAN+rVV10, 0.35 (39%) in optB88-vdW and 0.16 (18%) in RPBE. On average rev-vdW-DF2 put the 7 from the gas 0.56 eV (77%) too low, the 5 splittings on the surface 0.29 eV (31%) too low and the 3 recombinations 0.28 eV (22%) too high. In rev-vdW-DF2, 29 differences between them of over 0.2 eV (0.87 on average) were 58% off, and 86% had the right sign. So rev-vdW-DF2 missed our pass mark (0.2 eV and 25%, with differences under 50% off and 85% right in sign). RPBE met it. Trends between faces are barely tested. No measured case had a halogen, a precursor or a large ligand, or was on Mo or a silicide.", "In all 26 whole reactions that were checked against tabulated enthalpies (of metal halides, carbonyls and RuO₄), all four methods put the way from the gaseous precursor to the film too far uphill, by a mean 1.6 to 1.9 eV a molecule (47% to 57% of the mean size). Their spread doesn't show this error, and how it's shared among the steps is unknown.", "A random 162 steps were searched again on PET-MAD alone, about three times as hard and from another seed. In rev-vdW-DF2 its top was over 0.1 eV lower (about 14% of a typical barrier) in 24, and that much higher in 11. Only 10 of the lower ones were converged saddles that lead to the products, and those were at most 0.5 eV lower.", "As a test of the program alone, VASP made r²SCAN+rVV10 single points on the same structures for 1099 steps of smaller fragments without spin. Its barriers differed from our DFT code's by a mean 0.004 eV (0.6% of their mean size), and by at most 0.03."], "outcome": "The top is a saddle that was converged on DFT's forces, with a negative curvature along its mode. DFT relaxations from its two sides gave the structures before and after it. Those could stop at 0.05 eV/Å, so either may be a shelf and no true minimum.", "top_above_the_reactants_eV": {"rev-vdW-DF2": 1.34, "r²SCAN+rVV10": 1.5, "optB88-vdW": 1.33, "RPBE": 1.49, "range": "0.17 eV, 12% of their mean size (0.17 eV without RPBE)"}, "reaction_energy_eV": {"rev-vdW-DF2": 0.15, "r²SCAN+rVV10": 0.21, "optB88-vdW": 0.06, "RPBE": 0.35, "range": "0.29 eV, 151% of their mean size (0.15 eV without RPBE)", "signs": "agree"}, "rates": {"about": "By transition-state theory, at kT/h over the highest in free energy of the top and the two sides, with no tunnelling, diffusion or count of equivalent paths. Where two fragments meet, a constant is per site, and is to be multiplied by both coverages. The adsorbate's atoms vibrate harmonically on a rigid slab, with imaginary modes and those under 50 cm⁻¹ raised to that, which understates the entropy of what is loosely bound.", "°C": [200, 300, 400], "forward": {"rev-vdW-DF2_zero_point_change_to_the_top_eV": -0.21, "rev-vdW-DF2_prefactor_over_the_top_at_300_°C_per_s": "6.9e+11", "log10_rate_constant_per_s": {"rev-vdW-DF2": [-0.2, 1.9, 3.5], "r²SCAN+rVV10": [-1.9, 0.5, 2.2], "optB88-vdW": [-0.2, 2.0, 3.5], "RPBE": [-1.9, 0.5, 2.3], "range": [1.7, 1.5, 1.3], "range_without_RPBE": [1.7, 1.5, 1.3]}}, "backward": {"rev-vdW-DF2_zero_point_change_to_the_top_eV": -0.09, "rev-vdW-DF2_prefactor_over_the_top_at_300_°C_per_s": "7.5e+12", "log10_rate_constant_per_s": {"rev-vdW-DF2": [1.1, 3.2, 4.7], "r²SCAN+rVV10": [0.1, 2.3, 3.9], "optB88-vdW": [0.2, 2.5, 4.0], "RPBE": [1.5, 3.5, 5.0], "range": [1.4, 1.2, 1.1], "range_without_RPBE": [1.0, 0.9, 0.8]}}}, "in_rev-vdW-DF2": {"apart": {"Cu(Cp)*": "Cu to 3 Al and 2 Cu", "Cu(cyclo[CCHCHCHCH])*": "Cu to 2 Al and 2 Cu; C to 1 Al", "H*": "H to 1 Al"}, "along_the_path": {"before": {"eV_against_the_top_on_the_structures_mesh": -1.31, "parting_C10–H11_Å": 1.09, "bonded": "Cu to 3 Al and 2 Cu; C to 1 Al"}, "top": {"eV_against_the_top_on_the_structures_mesh": 0.0, "parting_C10–H11_Å": 1.58, "bonded": "Cu to 3 Al and 2 Cu; C to 1 Al (×2); H to 1 Al and 1 Cu"}, "after": {"eV_against_the_top_on_the_structures_mesh": -0.86, "parting_C10–H11_Å": 3.3, "bonded": "Cu to 2 Al and 2 Cu; C to 1 Al; H to 1 Al and 1 Cu"}}, "at_the_top": {"bonds_to_the_slab_Å": {"Cu1–Al(s)": [2.36, 2.58, 2.67], "Cu1–Cu(s)": [2.5, 2.51], "C2–Al(s)": [2.2], "C10–Al(s)": [2.14], "H11–Cu(s)": [1.79], "H11–Al(s)": [1.89]}, "own_bonds_Å": {"C2–C4": 1.45, "C4–C6": 1.38, "Cu1–C8": 2.26, "C6–C8": 1.44, "Cu1–C10": 2.03, "C2–C10": 1.5, "C8–C10": 1.43}, "bader_charge_e": -1.54, "bader_charges_e": {"Cu1": -0.28, "C2": -0.46, "C4": -0.04, "C6": -0.04, "C8": -0.11, "C10": -0.6}, "work_function_eV": {"clean": 4.09, "with_it": 4.02}, "d_band_centre_of_the_bonded_atoms_when_clean_eV": -3.54, "largest_move_of_a_slab_atom_Å": 0.39, "wavenumbers_cm-1": "1103i 75 87 98 116 172 195 201 224 352 566 631 688 727 747 796 811 812 886 935 1002 1029 1066 1086 1156 1214 1308 1355 1455 2965 3095 3111 3129", "structure_Å": "Cu1 0.00 0.00 1.20; C2 2.39 -0.69 2.06; H3 3.44 -0.81 1.73; C4 2.02 -1.24 3.34; H5 2.38 -2.19 3.74; C6 1.13 -0.39 3.96; H7 0.63 -0.56 4.92; C8 0.93 0.76 3.12; H9 0.32 1.63 3.37; C10 1.76 0.66 1.96; H11 2.93 1.56 1.40; Cu(s) 0.29 -0.22 -1.27; Al(s) 1.53 1.79 0.16; Cu(s) -0.83 -2.05 0.01; Al(s) 1.72 -1.82 0.29; Al(s) -2.00 0.16 -0.04; Cu(s) 3.99 2.09 0.05"}}, "run_times": ["a search for a fragment's poses with the learned potential PET-MAD (126 atoms): 1,090 s on 16 vCPUs (AMD EPYC).", "a search for a step's saddles with the learned potential PET-MAD (126 atoms): 725 s on 16 vCPUs (AMD EPYC).", "rev-vdW-DF2 search for a saddle and its ends in our DFT code, with the learned potential PET-MAD choosing the steps, 2 runs (126 atoms): 782 to 2,146 s each on 16 vCPUs (AMD EPYC, Intel Xeon).", "rev-vdW-DF2 relaxation of a slab in our DFT code (115 atoms): 109 s on 16 vCPUs (Intel Xeon).", "rev-vdW-DF2 single point on a slab in our DFT code, with a search for lower electronic states, 3 runs (115 to 126 atoms): 36 to 696 s each on 16 vCPUs (AMD EPYC).", "r²SCAN+rVV10 single point on a slab in our DFT code, with a search for lower electronic states, 2 runs (115 to 126 atoms): 228 to 323 s each on 16 vCPUs (AMD EPYC).", "optB88-vdW single point on a slab in our DFT code, with a search for lower electronic states, 2 runs (115 to 126 atoms): 135 to 184 s each on 16 vCPUs (Intel Xeon).", "RPBE single point on a slab in our DFT code, with a search for lower electronic states, 2 runs (115 to 126 atoms): 68 to 85 s each on 16 vCPUs (AMD EPYC).", "searches for saddles and their ends with a learned potential, and not DFT (126 atoms): 23 s on one shared H100.", "rev-vdW-DF2 force constants of an adsorbate by finite differences in our DFT code, 2 runs (126 atoms): 644 to 909 s each on 16 vCPUs (AMD EPYC)."]}